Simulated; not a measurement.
{"formula": "Sc3GeN", "space_group": "Cmcm", "property": "phonon-limited electrical resistivity", "method": {"name": "Harmonic phonons and their coupling to the electrons by linear response in r²SCAN, without spin–orbit coupling, and then the Boltzmann equation, whose result our own script scales to the converged plasma energy", "program": "dft", "known_error": "In our tests it gave 0.35 to 1.6 times the measured resistivities of 37 compounds, and typically 0.85 times."}, "notes": ["The mesh of phonons stands for a supercell 11 Å wide. The electrons' smearing of 0.4 eV, with which the phonons were calculated, can hide a weak charge-density wave. For the sums over the Fermi surface, the phonons and their coupling were interpolated onto a much denser mesh.", "The resistivity that is given without an axis is the inverse of the conductivity's mean over directions, the mean free path is a mean too, and the plasma energy a root mean square.", "In our tests on 20 superconductors, λ in r²SCAN was typically 1.5 times the value inferred from experiment."], "caution": "Some of these results are doubtful; see the notes after them.", "values": {"resistivity_300K_microohm_cm": 44, "resistivity_by_axis_300K_microohm_cm": {"a": 21, "b": 77, "c": 160}, "resistivity_rise_300K_percent_per_K": 0.38, "resistivity_77K_microohm_cm": 6.1, "resistivity_of_8nm_wire_along_best_of_three_axes_300K_microohm_cm": 25, "current_weighted_mean_free_path_300K_nm": 4.5, "drude_lifetime_300K_fs": 9.7, "electronic_thermal_conductivity_by_wiedemann_franz_300K_W_per_m_K": 17, "plasma_energy_eV": 3.4, "plasma_energy_by_axis_eV": {"a": 5.2, "b": 2.2, "c": 1.4}, "root_mean_square_fermi_speed_1e6_m_per_s": 0.38, "states_of_both_spins_at_fermi_level_per_eV_per_atom": 0.52, "electron_phonon_coupling_lambda": 0.31, "transport_electron_phonon_coupling": 0.49, "phonon_energy_below_which_half_of_the_transport_coupling_lies_meV": 18, "phonon_energy_below_which_half_of_the_resistivity_at_77K_lies_meV": 13}, "structure": {"cell": {"a": 3.371, "b": 11.435, "c": 8.673}, "sites": [["Sc", "4c", 0, 0.0463, 0.25], ["Sc", "8f", 0, 0.3758, 0.0466], ["Ge", "4c", 0, 0.7464, 0.25], ["N", "4a", 0, 0, 0]], "relaxed_in": "r²SCAN", "starting_structure": "a calculated one from the Alexandria database"}, "ground_state": {"method": "r²SCAN", "program": "dft", "energy_above_hull_meV_per_atom": 69, "magnetic_order": "none"}, "notes_on_the_results": {"notes": ["The density of states is averaged over much less than 0.1 eV, and a mean over that range differs from it.", "In μΩ cm, the resistivity is 1207 times the transport coupling, λ_tr, over the square of the plasma energy in eV, times 0.93 for how fully 300 K excites the phonons, and times 0.92 for the rest: the current favours the states that scatter least, and the bands change within kT of the Fermi level. The rise with temperature and the value at 77 K are by Ziman's formula, which at 77 K lay 10 to 80% above the full Boltzmann equation in our tests.", "The wire is a square one along a, the best of three directions at right angles, whose walls scatter every electron diffusely. Wires in other directions may differ: in our two tests on cubic metals, they gave up to 7% more in NiAl, and about twice as much in ReO₃.", "The mean free path isn't scaled to the converged plasma energy, and its convergence with the mesh for the Fermi surface wasn't checked. With an eighth of the points on the mesh for the Fermi surface, the resistivity comes out 3% lower, and changes by up to 3% along single directions, and the wire's differs by 3%. The full mesh's density of states is within 3% of the converged one. The phonons' own mesh wasn't refined. At q = (0, 0, 0.5), q = (0, 1, 0), q = (0.5, 0.5, 0) and q = (0.5, 0.5, 0.5) in the reciprocal axes of the cell that is given, where a distortion would double the primitive cell, the phonons are merely interpolated, so an instability there could be missed."]}, "run_times": {"this_property": ["r²SCAN single point, 2 runs (10 atoms): 6 s (81 k-points) and 52 s (576 k-points) on 4 vCPUs (Intel Xeon).", "r²SCAN relaxation (10 atoms, 288 k-points, 4 steps): 8 s on 16 vCPUs (Intel Xeon).", "r²SCAN DFPT electron–phonon coupling with its ground state, Boltzmann resistivity and Eliashberg equations (10 atoms, 270 k-points, 10-point q-mesh, 5,120-point fine k- and q-mesh): 65 min on 60 vCPUs (Intel Xeon).", "Together these used 65 vCPU-hours."]}}